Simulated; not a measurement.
{"formula": "Cu2ZnSnSe4", "space_group": "I-4", "property": "surface energy and work function", "of": {"face": "(1 0 1)", "terminations": ["Se, with Zn at 0.75 Å beneath it as cut", "Cu, with Se at 0.57 Å and Cu at 1.27 Å beneath it as cut"]}, "method": {"name": "r²SCAN on a slab", "program": "dft", "known_error": "In our r²SCAN tests, work functions were 0.2 eV too low on average and up to 0.7 (37 faces of 16 crystals), and five elements' mean surface energies within 21% of measurement; compounds' are untested."}, "notes": ["The surface stress is rough: in our test on one face of a metal, it went from 0.8 to 1.9 N/m with the mesh and the thickness.", "The cut breaks 8.3 Cu–Se (2.41 to 2.42 Å) and 2.8 Zn–Se (2.46 Å) bonds per nm², for the two new faces together.", "The slab's two sides differ, so its energy and stress are their means, and any pair of numbers is in the order of the terminations.", "The slab is bare and stoichiometric. A learned potential (PET-OMat) chose its cut and starting positions, from which r²SCAN relaxed it, with its middle held. A reconstruction may have been missed, and no other thickness was tried.", "The values leave out spin–orbit coupling.", "The remaining notes are on the crystal's structure and ground state.", "r²SCAN puts Cu's and Ag's filled d levels too high, so such a compound's gap is typically 0.6 to 1.1 eV too narrow, and can close."], "caution": "Some of these results are doubtful; see the notes after them.", "structure": {"cell": {"a": 5.7, "c": 11.378}, "sites": [["Cu", "2a", 0, 0, 0], ["Cu", "2c", 0, 0.5, 0.25], ["Zn", "2b", 0, 0, 0.5], ["Sn", "2d", 0, 0.5, 0.75], ["Se", "8g", 0.2333, 0.259, 0.1201]], "relaxed_in": "r²SCAN", "starting_structure": "a calculated one from the Materials Project", "slab": {"atoms": 24, "thickness_A": 15.3, "surface_cell": {"a": 5.7, "b": 6.97, "gamma": 114.1}}}, "values": {"mean_surface_energy_J_per_m2": 0.42, "work_function_eV": null, "mean_tensile_surface_stress_averaged_over_directions_N_per_m": 0.0, "outer_atoms_move_out_from_slab_middle_A": [{"Se": -0.07}, {"Cu": -0.93}]}, "ground_state": {"method": "r²SCAN", "program": "dft", "energy_above_hull_meV_per_atom": 6, "magnetic_order": "none"}, "notes_on_the_results": {"notes": ["The crystal has next to no gap, but the slab has one of 0.28 eV, and its Fermi level is taken at the middle of that. So its levels are unreliable, and aren't given as values.", "Relaxing moves Cu atoms by up to 1.1 Å, so the values are of a face that has rearranged, and may no longer end as it was cut.", "Another cut of this face gives 0.46 J/m², as the mean of its two sides."]}, "run_times": {"this_property": ["The learned potential PET-OMat, first guess at the structure, which DFT may not use (8 atoms): 10 s on 4 vCPUs (AMD EPYC).", "The learned potential PET-OMat, screening and relaxations of candidate slabs, 3 runs (at most 112 atoms): from 60 s (1 face) to 3.5 min (14 faces) on 16 vCPUs, summing to 6.2 min.", "r²SCAN relaxation in a fixed cell, 6 runs (cell with vacuum): from 5.6 min (24 atoms, 49 k-points, 6 steps) to 50 min (48 atoms, 25 k-points, 6 steps) on 16 vCPUs (AMD EPYC), summing to 1.9 h.", "r²SCAN single point, 11 runs: from 58 s (8 atoms, 1,040 k-points) to 11 min (48 atoms, 49 k-points, cell with vacuum) on 16 vCPUs (AMD EPYC), summing to 48 min.", "r²SCAN single point with band energies, 3 runs (cell with vacuum): from 6.4 min (24 atoms, 80 k-points, bands at 29 k-points) to 39 min (48 atoms, 48 k-points, bands at 17 k-points) on 16 vCPUs (AMD EPYC), summing to 63 min.", "Together these used 62 vCPU-hours.", "These runs were for 6 cuts of its faces together."]}}